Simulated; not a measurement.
{"formula": "CsNaTiO3", "space_group": "Cmcm", "property": "infrared spectrum", "method": {"name": "r²SCAN, from the harmonic vibrations at Γ and the Born charges", "program": "dft", "known_error": "In our tests of r²SCAN on 200 measured infrared and Raman lines of 41 crystals, half of the frequencies were within 1.6% and nine in ten within 7%, soft ones worst, but no intensity was compared with a measurement."}, "notes": ["By symmetry, the optical modes are 5Ag + 6B1g + 2B2g + 5B3g, seen in Raman spectra alone; 5B1u + 5B2u + 4B3u, seen in infrared spectra alone; and Au, seen in neither.", "Only a few kinds of bond are examined in naming a mode's motion, so it may also stretch others.", "The lines are at their harmonic, transverse frequencies. Stability away from Γ wasn't calculated. Intensities are areas, averaged over directions and for a mole of the formula as it's written. A relative one has the largest as 100, and is null where symmetry forbids the line. Brackets give the direction of the field that is absorbed. Only the main shares of the kinetic energy are given.", "The remaining notes are on the crystal's structure and ground state.", "In a wide-gap oxide of Ti, V, Nb, Ta, Mo or W, the gap in r²SCAN is typically 0 to 15% below the measured edge of absorption, by our tests."], "values": {"infrared_active_lines": 14, "strongest_line_cm-1": 317, "its_intensity_km_per_mol": 1634, "total_intensity_km_per_mol": 4040, "highest_polar_longitudinal_frequency_cm-1": 847, "lines": [{"frequency_cm-1": 41, "symmetry": "B1g", "relative_intensity": null, "raman_active": true, "kinetic_energy": "Cs 72%, O 21%"}, {"frequency_cm-1": 70, "symmetry": "Ag", "relative_intensity": null, "raman_active": true, "kinetic_energy": "Cs 99%"}, {"frequency_cm-1": 81, "symmetry": "B3g", "relative_intensity": null, "raman_active": true, "kinetic_energy": "Cs 95%"}, {"frequency_cm-1": 100, "symmetry": "B3u (∥ a)", "relative_intensity": 1, "raman_active": false, "kinetic_energy": "Cs 46%, Ti 21%, O 19%"}, {"frequency_cm-1": 103, "symmetry": "B2u (∥ b)", "relative_intensity": 3, "raman_active": false, "kinetic_energy": "Cs 46%, O 29%, Ti 22%"}, {"frequency_cm-1": 105, "symmetry": "B1u (∥ c)", "relative_intensity": 0, "raman_active": false, "kinetic_energy": "Cs 41%, O 28%, Ti 22%"}, {"frequency_cm-1": 154, "symmetry": "B1g", "relative_intensity": null, "raman_active": true, "kinetic_energy": "O 61%, Cs 28%"}, {"frequency_cm-1": 162, "symmetry": "B2g", "relative_intensity": null, "raman_active": true, "kinetic_energy": "O 100%"}, {"frequency_cm-1": 177, "symmetry": "B1u (∥ c)", "relative_intensity": 1, "raman_active": false, "kinetic_energy": "Na 54%, O 26%, Ti 19%"}, {"frequency_cm-1": 183, "symmetry": "Ag", "relative_intensity": null, "raman_active": true, "kinetic_energy": "Na 98%"}, {"frequency_cm-1": 183, "symmetry": "B2u (∥ b)", "relative_intensity": 6, "raman_active": false, "kinetic_energy": "Na 87%"}, {"frequency_cm-1": 195, "symmetry": "B1g", "relative_intensity": null, "raman_active": true, "kinetic_energy": "Ti 44%, O 28%, Na 28%"}, {"frequency_cm-1": 209, "symmetry": "B1u (∥ c)", "relative_intensity": 4, "raman_active": false, "kinetic_energy": "O 70%, Na 24%"}, {"frequency_cm-1": 214, "symmetry": "B1g", "relative_intensity": null, "raman_active": true, "kinetic_energy": "Na 62%, Ti 27%"}, {"frequency_cm-1": 217, "symmetry": "B3g", "relative_intensity": null, "raman_active": true, "kinetic_energy": "Na 95%"}, {"frequency_cm-1": 234, "symmetry": "B3u (∥ a)", "relative_intensity": 14, "raman_active": false, "kinetic_energy": "Na 67%, O 27%"}, {"frequency_cm-1": 266, "symmetry": "Ag", "relative_intensity": null, "raman_active": true, "kinetic_energy": "Ti 68%, O 32%"}, {"frequency_cm-1": 270, "symmetry": "B3u (∥ a)", "relative_intensity": 0, "raman_active": false, "kinetic_energy": "O 84%"}, {"frequency_cm-1": 276, "symmetry": "B3g", "relative_intensity": null, "raman_active": true, "kinetic_energy": "O 87%"}, {"frequency_cm-1": 317, "symmetry": "B1u (∥ c)", "relative_intensity": 100, "raman_active": false, "kinetic_energy": "O 76%, Ti 21%", "motion": "stretches Ti–O"}, {"frequency_cm-1": 334, "symmetry": "B1g", "relative_intensity": null, "raman_active": true, "kinetic_energy": "O 81%, Ti 19%"}, {"frequency_cm-1": 353, "symmetry": "B1u (∥ c)", "relative_intensity": 26, "raman_active": false, "kinetic_energy": "O 82%, Ti 17%"}, {"frequency_cm-1": 392, "symmetry": "B2g", "relative_intensity": null, "raman_active": true, "kinetic_energy": "O 100%", "motion": "stretches Ti–O"}, {"frequency_cm-1": 397, "symmetry": "B2u (∥ b)", "relative_intensity": 2, "raman_active": false, "kinetic_energy": "O 82%, Ti 17%"}, {"frequency_cm-1": 399, "symmetry": "Au", "relative_intensity": null, "raman_active": false, "kinetic_energy": "O 100%", "motion": "stretches Ti–O"}, {"frequency_cm-1": 440, "symmetry": "B3g", "relative_intensity": null, "raman_active": true, "kinetic_energy": "Ti 66%, O 32%"}, {"frequency_cm-1": 480, "symmetry": "B1g", "relative_intensity": null, "raman_active": true, "kinetic_energy": "O 99%", "motion": "stretches Ti–O"}, {"frequency_cm-1": 548, "symmetry": "B3u (∥ a)", "relative_intensity": 35, "raman_active": false, "kinetic_energy": "O 50%, Ti 49%", "motion": "stretches Ti–O"}, {"frequency_cm-1": 579, "symmetry": "B3g", "relative_intensity": null, "raman_active": true, "kinetic_energy": "O 78%, Ti 22%", "motion": "stretches Ti–O"}, {"frequency_cm-1": 620, "symmetry": "Ag", "relative_intensity": null, "raman_active": true, "kinetic_energy": "O 94%", "motion": "stretches Ti–O"}, {"frequency_cm-1": 643, "symmetry": "B2u (∥ b)", "relative_intensity": 14, "raman_active": false, "kinetic_energy": "O 89%", "motion": "stretches Ti–O"}, {"frequency_cm-1": 771, "symmetry": "B2u (∥ b)", "relative_intensity": 40, "raman_active": false, "kinetic_energy": "O 75%, Ti 25%", "motion": "stretches Ti–O"}, {"frequency_cm-1": 807, "symmetry": "Ag", "relative_intensity": null, "raman_active": true, "kinetic_energy": "O 74%, Ti 26%", "motion": "stretches Ti–O"}]}, "structure": {"cell": {"a": 6.007, "b": 11.207, "c": 5.627}, "sites": [["Cs", "4c", 0, 0.2317, 0.25], ["Na", "4c", 0, 0.9265, 0.25], ["Ti", "4c", 0, 0.5484, 0.25], ["O", "4c", 0, 0.7045, 0.25], ["O", "8e", 0.2885, 0, 0]], "relaxed_in": "r²SCAN", "starting_structure": "a calculated one from the Materials Project"}, "ground_state": {"method": "r²SCAN", "program": "dft", "energy_above_hull_meV_per_atom": 0, "magnetic_order": "none"}, "notes_on_the_results": {"notes": ["The Born charges, as means over directions and each element's atoms, are 1.37 for Cs, 1.21 for Na, 3.73 for Ti and −2.10 for O. A line's dipole needn't follow from the mean Born charges, since their principal values run from 2.52 to 5.48 for Ti and from −3.42 to −1.11 for O."]}, "run_times": {"this_property": ["r²SCAN DFPT Γ-point phonons, permittivity and Born charges with their ground state (12 atoms, 48 k-points, further k-points of its own for the field's response): 19 s on 16 vCPUs (AMD EPYC)."]}}